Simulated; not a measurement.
{"formula": "TmCd", "space_group": "Pm-3m", "property": "the elastic constants, and the bulk, shear and Young's moduli", "method": {"name": "small strains, starting from the crystal as relaxed in r²SCAN", "program": "VASP 6.6.1", "run_in": "r²SCAN", "as_run": ["VASP strained the relaxed crystal, in r²SCAN."], "in_general": "The cell is strained slightly along each independent direction, its atoms are relaxed, and the elastic constants are read from the stresses, in the ground state's own method and magnetic order. The moduli are Hill's means for a dense polycrystal at 0 K. They say how a perfect crystal gives at first, and nothing of when it yields or breaks. Our DFT code, VASP or ABINIT gives the forces and stresses, and our own scripts fit the constants to them. Outside our DFT code they also relax the atoms, and they correct VASP's stress for its cutoff.", "caveats": ["Our PAW files hold the 4f electrons of Tm in the core, as those of a trivalent ion, so its 4f moments and levels are left out unless a method treats that shell by name."]}, "notes": ["VASP strained the relaxed crystal, in r²SCAN."], "caution": "Some of these results are doubtful; see the notes after them.", "values": {"bulk_modulus_in_GPa": 67, "shear_modulus_in_GPa": 33, "Young's_modulus_in_GPa": 85}, "structure": {"cell": {"a": 3.669}, "sites": [["Tm", "1a", 0, 0, 0], ["Cd", "1b", 0.5, 0.5, 0.5]], "relaxed_in": "r²SCAN", "starting_structure": "a measured one from the Crystallography Open Database"}, "notes_on_the_results": {"notes": ["Elastic constants in GPa (atoms relaxed under strains of about 2%): C₁₁ = 89.3, C₁₂ = 56.3, C₄₄ = 52.1.", "A polycrystal, by Hill's mean: bulk modulus 67.3 GPa, shear modulus 32.9 GPa, Young's modulus 84.9 GPa, Poisson's ratio 0.29. The crystal is so anisotropic that the mean is only a rough guide, since Reuss's and Voigt's bounds put the shear modulus between 28.0 and 37.9 GPa."]}, "run_times": {"this_calculation": ["The learned potential PET-OMat, finite-difference Hessian to precondition DFT's relaxation, 2 runs (2 atoms): 1 s each on 4 vCPUs (Intel Xeon).", "VASP, r²SCAN relaxation in a fixed cell for the elastic constants, 2 runs (2 atoms, 22×22×22 k-mesh, 1 step): 4.2 to 4.8 min each on 16 vCPUs (AMD EPYC).", "Together these used 2.4 vCPU-hours."]}}